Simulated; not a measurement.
{"formula": "Sc3RhInGa2Ge2", "space_group": "Amm2", "property": "Bader charges", "method": {"name": "r²SCAN, with Bader's analysis of the density", "program": "our DFT code", "known_error": "In our tests on over 100 crystals, our DFT code's and VASP's mean charges of an element differed by 0.01 e in the median, and by about 0.3 e at most, in perchlorates, where our DFT code's match a calculation with all the electrons."}, "notes": ["A Bader charge is not an oxidation state: in a salt it's usually smaller, and in an alloy it also counts how the atoms share the space.", "Our own script averages the atoms' charges, and gives any maximum of the density on a bond between two like atoms of a non-metal or metalloid to those atoms.", "Electrons between the atoms, as in an electride, count as an atom's unless the density has a maximum there."], "structure": {"cell": {"a": 4.064, "b": 11.677, "c": 6.853}, "sites": [["Sc", "2a", 0, 0, 0], ["Sc", "4d", 0, 0.2075, 0.3869], ["Rh", "2a", 0, 0, 0.6125], ["In", "2b", 0.5, 0, 0.3502], ["Ga", "4e", 0.5, 0.1204, 0.7182], ["Ge", "4e", 0.5, 0.1718, 0.0877]], "relaxed_in": "r²SCAN", "starting_structure": "a calculated one from the Open Quantum Materials Database"}, "values": {"mean_charges_e": {"Sc": 1.52, "Rh": -1.42, "In": -0.05, "Ga": -0.02, "Ge": -1.53}, "mean_basin_volumes_Å3": {"Sc": 11.9, "Rh": 21.9, "In": 20.7, "Ga": 16.7, "Ge": 25.5}}, "ground_state": {"method": "r²SCAN", "program": "our DFT code", "energy_above_hull_meV_per_atom": 20, "magnetic_order": "none"}, "run_times": {"this_property": ["Our DFT code, r²SCAN single point with Bader charges (9 atoms, 540 k-points): 58 s on 4 vCPUs (AMD EPYC)."]}}